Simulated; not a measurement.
{"formula": "BaPr2Sc2O7", "space_group": "P4_2/mnm", "property": "electric field gradients and quadrupole couplings", "method": {"name": "r²SCAN", "program": "our DFT code", "known_error": "In our tests on 74 crystals, 83 quadrupole couplings of various elements lay typically 10% from the measured ones, and within 25% four times in five, though small ones can be far off."}, "notes": ["The gradients are for atoms at rest. Vzz is the tensor's principal value of largest size. A coupling is the size of eQVzz/h, for the isotope's tabulated quadrupole moment Q (Stone, IAEA, INDC(NDS)-0833, 2021). A site's number counts its element's sites in the structure's order.", "Any hyperfine field from the 4f moments of Pr is left out.", "The remaining notes are on the crystal's structure and ground state.", "Pr is calculated as trivalent, with its 4f electrons held in the core, so their moment and levels are left out. Its PAW file is pslibrary's, regenerated with an added f projector that was set by agreement with VASP.", "Pr's filled 4f level can really lie above the anions' bands, and narrow the gap greatly.", "The gap in r²SCAN is usually too narrow, unless a real 4f level lies inside it."], "caution": "Some of these results are doubtful; see the notes after them.", "values": {"sites": {"Ba": {"Vzz_1e21_V_per_m2": -9.78, "asymmetry": 0.63, "isotope": "137Ba", "quadrupole_coupling_size_MHz": 55.8, "highest_NQR_line_MHz": 29.7}, "Pr": {"Vzz_1e21_V_per_m2": null}, "Sc": {"Vzz_1e21_V_per_m2": 2.39, "asymmetry": 0.36, "Vzz_axis": "towards a neighbouring O", "isotope": "45Sc", "quadrupole_coupling_size_MHz": 12.7, "highest_NQR_line_MHz": 2.68}, "O1": {"Vzz_1e21_V_per_m2": 0.89, "asymmetry": 0.77, "isotope": "17O", "quadrupole_coupling_size_MHz": 0.551, "highest_NQR_line_MHz": 0.151}, "O2": {"Vzz_1e21_V_per_m2": -1.8, "asymmetry": 0.32, "isotope": "17O", "quadrupole_coupling_size_MHz": 1.12, "highest_NQR_line_MHz": 0.328}, "O3": {"Vzz_1e21_V_per_m2": -0.83, "asymmetry": 0.63, "isotope": "17O", "quadrupole_coupling_size_MHz": 0.514, "highest_NQR_line_MHz": 0.144}, "O4": {"Vzz_1e21_V_per_m2": -2.04, "asymmetry": 0.38, "isotope": "17O", "quadrupole_coupling_size_MHz": 1.26, "highest_NQR_line_MHz": 0.368}, "O5": {"Vzz_1e21_V_per_m2": 1.33, "asymmetry": 0.92, "isotope": "17O", "quadrupole_coupling_size_MHz": 0.826, "highest_NQR_line_MHz": 0.222}}}, "structure": {"cell": {"a": 5.812, "c": 20.51}, "sites": [["Ba", "4f", 0.2408, 0.2408, 0], ["Pr", "8j", 0.2278, 0.2278, 0.1836], ["Sc", "8j", 0.2436, 0.2436, 0.3996], ["O", "4e", 0, 0, 0.0939], ["O", "4e", 0, 0, 0.3736], ["O", "4g", 0.283, 0.717, 0], ["O", "8h", 0, 0.5, 0.1116], ["O", "8j", 0.3087, 0.3087, 0.2918]], "relaxed_in": "r²SCAN", "starting_structure": "a calculated one from the Materials Project"}, "ground_state": {"method": "r²SCAN", "program": "our DFT code", "energy_above_hull_meV_per_atom": 0, "magnetic_order_without_4f_moments": "none"}, "notes_on_the_results": {"notes": ["In 10²¹ V/m², Vzz comes out as +9.3 (asymmetry 0.73) at Pr. That isn't given as a value, since the 4f electrons are frozen as a round shell, which leaves out their own gradient.", "Where the asymmetry is near 1, Vzz's sign and axis say little."]}, "run_times": {"this_property": ["Our DFT code, r²SCAN single point with electric field gradients (48 atoms, 64 k-points): 22 s on 16 vCPUs (AMD EPYC)."]}}